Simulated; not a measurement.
{"film": "amorphous In–Zn oxide (In:Zn = 2:1)", "defect": "one H in an oxygen vacancy", "method": "Plane-wave PAW DFT in VASP 6.6.1, with the potentials In_d, Ga_d_GW, Zn, O and H, at 450 eV, in a periodic amorphous cell of about 72 metal atoms, made self-consistent at the one k-point (¼, ¼, ¼). Each run begins with a rough one in PBEsol, which in a charged cell gives a BRMIX warning, as it starts from neutral atoms. Every run is a single point at a structure that r²SCAN relaxed in our DFT code, in a cell that a learned potential had quenched. A defect's structure is a minimum from a search about one site. It needn't be the lowest there, nor its charge the stable one. The cell has one defect for about 100 O, and a uniform background cancels any charge. Its O are matched to the perfect film's by the least movement, which also names any vacant site, and a distance from the defect is from the nearest of that site and its H. r²SCAN and LAK are meta-GGAs, and HSE06 is a screened hybrid. A shift is a core electron's binding energy, as XPS sees it, less its element's mean in the perfect cell. An initial-state shift has no hole, and is that of the depth of r²SCAN's 1s level, for the metals too. A shift with the hole comes from the cost in total energy of taking an electron from one atom's O 1s, In 3d, Ga 2p or Zn 2p shell and out of the cell, while the valence electrons relax, without spin, and the atoms and the other core electrons are held. That cost less the 1s level's depth is set against its mean over eight O, or two atoms of that metal, drawn at random from the perfect cell, and the difference is added to the initial-state shift. A defect's cell is aligned with the perfect one on the levels of the half of the atoms that lie furthest from the defect. The atoms described are any hydroxyl's O, the nearest metal to any H on metal and, where electrons are trapped, the nearby metal or pair of metals whose spheres gain most s electrons in r²SCAN. Beside an H, those must also match the metals that hold the electrons in our DFT code. If that leaves no O or no metal, the most changed one is added, which is that within 4 Å whose 1s level the defect moves most, up or down. In, Ga and Zn count as bonded to O within 2.65, 2.35 and 2.5 Å, and to H within 2.45, 2.2 and 2.25, and H to O within 1.3.", "film's_making": "The film is modelled by 8 cubic, periodic and stoichiometric cells of 168 atoms, with no surface and no hydrogen of their own. A learned potential cooled each from a melt, at 30 K/ps from 1,900 to 700 K, at no pressure. Most compositions were cooled more slowly, but those like this one then tend to crystallise. r²SCAN relaxed the cells to zero pressure, though a cube keeps a shear stress of about 1 GPa, and aged them: it put a vacancy (neutral, and +2) or a proton at each O, or a hydride beside each metal atom, relaxed, undid that and relaxed again, and kept any form that was over 0.04 eV lower with no O–O or metal–metal bond. A wider search can still find lower ones. A sputtered or ALD film isn't made so, and its structure may differ.", "known_errors": "An initial-state shift can have the wrong sign beside a defect: in our first 450 or so defects, r²SCAN's hole added 0.4 to 1.0 eV at a hydroxyl, and took 0.3 to 1.0 eV from a metal with trapped electrons, 0.2 ± 0.1 from a hydride's metal and 0.1 ± 0.2 from an O beside a vacancy. Beside a charged defect that was alone, with no free carriers, the shifts would be roughly 0.2 eV higher for each positive charge and lower for each negative one, which can be 100% of them, and that isn't added. The few drawn atoms leave the zero of the shifts with a hole unsure by about 0.04 eV, or 8% of a shift of 0.5 eV. In five defects' cells, a cutoff of 600 eV or four k-points moved r²SCAN's shifts by at most 0.01 eV, or 2% of their mean size. Between gases, such shifts were within about 5% of those of PySCF with all electrons, though each metal had only two or three gases. No larger cell was tried, and no second code has repeated a film.", "lab_check": "Against hydroxyls' measured O 1s shifts in eight crystalline hydroxides and oxyhydroxides, r²SCAN's were 14% (0.16 eV) off on average, mostly too small, which passes our bar of 25%. LAK's and HSE06's were 12% off. In amorphous InGaZnO₄, ZnGa₂O₄ and ZnAl₂O₄, seven separations of O 1s from a metal's line, less the same in that metal's own oxide, were 92% (0.23 eV) off in r²SCAN, which misses that bar, though the sources themselves scatter by 0.1 to 0.3 eV. The shifts of metal–metal bonds in GaSe and InSe had the right sign and were 33% too small, but are too few for a test. No shift at a vacancy or a hydride was checked.", "series": "XPS shifts: single H atoms in oxygen vacancies in amorphous In–Zn oxide (In:Zn = 2:1)", "cell": {"name": "cell 6, site 77", "atoms_with_no_defect": "In48 Zn24 O96", "side_Å": 13.01, "film's_density_g/cm³": 6.48}, "charge": "−1", "hydrogen_is": "H on metal", "metals_about_the_vacant_site_in_the_perfect_film": "InZn2", "atoms_within_4_Å_of_the_defect_or_described_below,_by_their_numbers_in_this_cell,_xyz_in_Å": "the vacant site: 0.24 -0.14 -3.69; H 167: 0.00 0.00 0.00; In 41: -1.26 1.03 -0.62; Zn 48: 0.96 0.25 -5.23; In 28: 0.35 -1.93 -3.62; Zn 64: -0.62 1.45 -3.87; Zn 71: -0.02 -2.33 -0.20; O 159: 1.96 -1.53 -5.10; O 140: -0.85 -1.76 -1.83; O 112: 2.31 1.15 -0.75; O 120: 2.79 0.74 -3.36; O 118: -2.03 1.09 -2.62; O 84: -0.51 -0.10 2.77; Zn 51: 1.33 2.51 0.18; O 113: -1.84 -2.24 -4.19; O 143: -0.21 -0.80 6.41; Zn 49: 2.54 -0.48 -1.73; O 125: 1.99 -2.23 -2.24; O 130: -0.28 3.00 -0.83; O 147: -3.11 -0.14 -0.52; O 101: -1.49 -2.60 1.29; O 76: -2.27 2.15 0.98; O 142: 1.09 2.34 2.06; O 95: 2.60 -0.65 2.02; In 36: -2.83 -0.98 -2.62; O 123: -1.73 1.94 -5.47; O 99: 1.67 -2.98 0.44; O 86: 2.04 1.65 -6.03; O 155: -0.02 3.37 -3.70; In 45: -1.06 2.01 2.77; Zn 67: 1.46 -2.41 2.23; Zn 69: 3.53 0.39 0.63; In 42: 3.81 -0.61 -4.51; Zn 60: 1.58 3.14 -4.83; In 40: 1.45 0.51 3.39; Zn 52: -1.17 -1.81 3.18; In 19: -3.32 -1.92 0.52; In 37: -1.43 0.83 5.84", "about_this_form": ["A wider search in r²SCAN has since found a lower form at this site and charge.", "In r²SCAN this form's highest filled level lies over the conduction edge or within 0.3 eV of it, so in a larger cell the band may take its electrons.", "Its H is bonded as at charge +1, and metals nearby trap the two further electrons. Except in Ga-rich films with no In, such forms nearly always lie over their site's form at +1 in HSE06, even with the Fermi level at the conduction edge."], "atoms": [{"line": "O 1s of atom 120", "is": "the most changed O within 4 Å", "neighbours_(and_how_many_O_each_metal_has)": "In at 2.05 Å (5 O), Zn at 2.05 Å (4 O), In at 2.08 Å (5 O)", "from_the_defect_Å": 2.72, "in_the_perfect_film": "In at 2.02 Å (5 O), In at 2.03 Å (5 O), Zn at 2.34 Å (5 O)", "moved_from_there_Å": 0.24, "initial-state_shift_in_r²SCAN_eV": -0.11, "of_which_the_change_from_the_perfect_film_eV": 0.4, "shift_with_the_hole_eV": {"r²SCAN": -0.29, "LAK": -0.32, "HSE06": -0.32}}, {"line": "In 3d of atom 41", "is": "the nearest metal to an H on metal", "neighbours": "O at 2.15, 2.19, 2.20 and 2.20 Å; H at 1.74 Å; nearest metal Zn at 3.08 Å", "from_the_defect_Å": 1.74, "in_the_perfect_film": "O at 2.04, 2.14, 2.16, 2.16 and 2.17 Å; nearest metal Zn at 3.18 Å", "moved_from_there_Å": 0.12, "initial-state_shift_in_r²SCAN_eV": 0.23, "of_which_the_change_from_the_perfect_film_eV": 0.13, "shift_with_the_hole_eV": {"r²SCAN": 0.06, "LAK": 0.04, "HSE06": 0.03}}, {"line": "Zn 2p of atom 64", "is": "a metal with a share of the trapped electrons", "neighbours": "O at 1.92, 2.00 and 2.02 Å; nearest metal Zn at 2.41 Å", "from_the_defect_Å": 1.82, "in_the_perfect_film": "O at 1.92, 1.94, 1.96 and 1.98 Å; nearest metal Zn at 2.77 Å", "moved_from_there_Å": 0.16, "s_electrons_gained_in_r²SCAN": 0.07, "initial-state_shift_in_r²SCAN_eV": 0.5, "of_which_the_change_from_the_perfect_film_eV": 0.75, "shift_with_the_hole_eV": {"r²SCAN": -0.39, "LAK": -0.51, "HSE06": -0.53}}, {"line": "Zn 2p of atom 48", "is": "a metal with a share of the trapped electrons", "neighbours": "O at 1.94, 2.05 and 2.08 Å; nearest metal Zn at 2.41 Å", "from_the_defect_Å": 1.74, "in_the_perfect_film": "O at 1.89, 1.95, 2.06 and 2.10 Å; nearest metal Zn at 2.77 Å", "moved_from_there_Å": 0.25, "s_electrons_gained_in_r²SCAN": 0.06, "initial-state_shift_in_r²SCAN_eV": 0.76, "of_which_the_change_from_the_perfect_film_eV": 0.7, "shift_with_the_hole_eV": {"r²SCAN": -0.16, "LAK": -0.25, "HSE06": -0.32}}], "other_atoms_within_4_Å": {"columns": "the atom (and its neighbours), its distance from the defect in Å, its initial-state shift in r²SCAN, and the change in that from the perfect film, in eV", "rows": ["In 28 (5 O, was 6 O) 1.80 0.42 0.27", "Zn 71 (4 O) 2.34 0.31 0.06", "O 159 (In3Zn) 2.63 0.20 0.32", "O 140 (In3Zn, was InZn2) 2.68 -0.24 0.05", "O 112 (InZn3) 2.69 -0.37 -0.03", "O 118 (In3Zn) 2.80 0.37 0.13", "O 84 (In2Zn) 2.82 -0.56 -0.16", "Zn 51 (4 O) 2.84 -0.26 0.04", "O 113 (In4) 3.00 -0.08 -0.31", "O 143 (In3Zn) 3.02 -0.34 0.02", "Zn 49 (4 O, was 5 O) 3.04 0.15 0.64", "O 125 (In2Zn2) 3.09 -0.01 0.04", "O 130 (In2Zn2) 3.12 -0.01 -0.15", "O 147 (In4) 3.16 0.11 -0.12", "O 101 (InZn3) 3.26 0.48 -0.04", "O 76 (In4) 3.28 0.41 -0.16", "O 142 (In3Zn) 3.31 -0.18 -0.06", "O 95 (In2Zn2) 3.35 -0.03 -0.06", "In 36 (6 O, was 5 O) 3.36 0.10 -0.32", "O 123 (In2Zn) 3.37 -0.32 0.12", "O 99 (InZn2, was In2Zn2) 3.45 -0.36 -0.13", "O 86 (Zn4) 3.45 -0.14 0.01", "O 155 (InZn3) 3.52 -0.01 -0.02", "In 45 (6 O) 3.58 0.13 -0.04", "Zn 67 (4 O) 3.60 0.30 -0.24", "Zn 69 (4 O) 3.61 -0.13 0.07", "In 42 (5 O) 3.69 0.00 0.21", "Zn 60 (4 O) 3.72 0.11 0.12", "In 40 (6 O) 3.72 -0.40 0.00", "Zn 52 (4 O) 3.84 0.10 -0.21", "In 19 (5 O) 3.87 0.31 -0.06", "In 37 (5 O) 3.98 -0.47 0.03"]}, "initial-state_shifts_in_r²SCAN_of_the_cell's_95_O": {"mean_change_from_the_perfect_film_of_the_19_within_4_Å_eV": -0.01, "greatest_eV": {"here": 0.94, "at_the_same_sites_in_the_perfect_film": 0.66}, "number_over_+0.8_eV": {"here": 1, "at_the_same_sites_in_the_perfect_film": 0}}, "rough_addition_to_the_shifts_beside_the_defect_if_it_were_alone,_with_no_background_or_free_carriers,_as_a_point_charge_in_the_film's_calculated_static_permittivity_eV": -0.18, "mean_seconds_for_one_hole_on_16_vCPUs,_with_the_last_two_starting_from_r²SCAN's_orbitals": {"the start in PBEsol": 247, "r²SCAN": 495, "LAK": 520, "HSE06": 2380}, "run_times": ["r²SCAN ground state, with core levels and field gradients, in VASP, 2 runs (168 atoms): 589 to 771 s each on 16 vCPUs (AMD EPYC, Intel Xeon).", "single points with a core hole in r²SCAN, then LAK, then HSE06, in VASP, 4 runs (168 atoms): 3,193 to 4,518 s each on 16 vCPUs (AMD EPYC, Intel Xeon).", "LAK ground state, with core levels and field gradients, in VASP (168 atoms): 727 s on 16 vCPUs (AMD EPYC).", "HSE06 ground state, with core levels and field gradients, in VASP (168 atoms): 3,073 s on 16 vCPUs (AMD EPYC)."]}